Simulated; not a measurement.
{"formula": "Al2Si2O5(OH)4", "space_group": "P1", "property": "Bader charges", "method": {"name": "r²SCAN+rVV10, with Bader's analysis of the density", "program": "our DFT code", "known_error": "In our tests on over 100 crystals, our DFT code's and VASP's mean charges of an element differed by 0.01 e in the median, and by about 0.3 e at most, in perchlorates, where our DFT code's match a calculation with all the electrons."}, "notes": ["Sites are numbered by element in the order of the structure's list, and are given only where an element's atoms differ by 0.05 e or more.", "A Bader charge is not an oxidation state: in a salt it's usually smaller, and in an alloy it also counts how the atoms share the space.", "Our own script averages the atoms' charges, and gives any maximum of the density on a bond between two like atoms of a non-metal or metalloid to those atoms.", "The remaining notes are on the crystal's structure and ground state.", "The gap in r²SCAN+rVV10 is typically 20 to 30% too narrow, by our tests."], "values": {"mean_charges_e": {"Al": 2.6, "H": 0.61, "Si": 3.34, "O": -1.59}, "charges_of_unlike_sites_e": {"O1": -1.69, "O2": -1.49, "O3": -1.45, "O4": -1.49, "O5": -1.68, "O6": -1.69, "O7": -1.48, "O8": -1.68, "O9": -1.68}, "mean_basin_volumes_Å3": {"Al": 3.2, "H": 2.3, "Si": 2.7, "O": 15.5}}, "structure": {"cell": {"a": 5.142, "b": 5.141, "c": 7.338, "alpha": 74.44, "beta": 84.5, "gamma": 60.2}, "sites": [["Al", "1a", 0, 0, 0], ["Al", "1a", 0.3291, 0.3293, 0.0018], ["H", "1a", 0.3462, 0.5685, 0.2603], ["H", "1a", 0.4642, 0.9179, 0.8512], ["H", "1a", 0.6849, 0.8898, 0.2617], ["H", "1a", 0.9601, 0.2766, 0.2491], ["Si", "1a", 0.0055, 0.8013, 0.6126], ["Si", "1a", 0.6626, 0.4582, 0.6145], ["O", "1a", 0.0407, 0.7251, 0.8386], ["O", "1a", 0.056, 0.2261, 0.1351], ["O", "1a", 0.2767, 0.1065, 0.848], ["O", "1a", 0.2909, 0.6099, 0.1299], ["O", "1a", 0.3264, 0.6326, 0.5183], ["O", "1a", 0.6609, 0.3451, 0.8401], ["O", "1a", 0.6753, 0.992, 0.13], ["O", "1a", 0.785, 0.703, 0.5422], ["O", "1a", 0.8609, 0.1721, 0.518]], "relaxed_in": "r²SCAN+rVV10", "starting_structure": "a measured one from the Crystallography Open Database"}, "ground_state": {"method": "r²SCAN+rVV10", "program": "our DFT code", "energy_above_hull_meV_per_atom": 10, "magnetic_order": "none"}, "run_times": {"this_property": ["Our DFT code, r²SCAN+rVV10 single point with Bader charges (17 atoms, 280 k-points): 19 s on 16 vCPUs (AMD EPYC)."]}}